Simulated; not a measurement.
{"formula": "CeMgPt", "space_group": "P-62m", "property": "surface energy and work function", "of": {"face": "(0 0 0 1)", "terminations": ["Ce3Pt, with Mg3Pt2 at 2.05 Å beneath it as cut", "Mg3Pt2, with Ce3Pt at 2.05 Å beneath it as cut"]}, "method": {"name": "r²SCAN on a slab", "program": "dft", "known_error": "In our r²SCAN tests on four faces of Fe and Ni, work functions were 0.25 to 1.0 eV too low, and Fe's mean surface energy matched measurement; other magnets' are untested."}, "notes": ["The slab was started in the crystal's magnetic order, and no other was tried at the face.", "Its f electrons can settle in other orbitals than the crystal's, which isn't checked directly. In our tests that moved a metal's surface energy by about 0.1 J/m², and made an oxide's far too high.", "The surface stress is rough: in our test on one face of a metal, it went from 0.8 to 1.9 N/m with the mesh and the thickness.", "The moments are sizes, for each element's outermost atoms, however deep those lie. Each is within a sphere whose radius is about 0.4 of its atom's shortest bond, so a change in that bond at the face changes the value by that alone.", "The cut breaks 18.0 Ce–Mg (3.34 to 3.42 Å), 12.0 Ce–Pt (3.07 Å) and 6.0 Mg–Pt (2.72 Å) bonds per nm², for the two new faces together.", "The slab's two sides differ, so its energy and stress are their means, and any pair of numbers is in the order of the terminations.", "The slab is bare and stoichiometric. A learned potential (PET-OMat) chose its cut and starting positions, from which r²SCAN relaxed it, with its middle held. A reconstruction may have been missed, and no other thickness was tried.", "The values leave out spin–orbit coupling.", "The remaining notes are on the crystal's structure and ground state.", "r²SCAN leaves the 4f electron of trivalent Ce at the Fermi level, which can make an insulator a metal. A partly filled 4f shell has several states in r²SCAN, and a calculation can end in one that is up to 0.1 eV per atom above the lowest.", "r²SCAN can give a metal moments that are too large, or that the real one lacks, and can choose the wrong order."], "caution": "Some of these results are doubtful; see the notes after them.", "structure": {"cell": {"a": 7.594, "c": 4.099}, "sites": [["Ce", "3f", 0.4158, 0, 0], ["Mg", "3g", 0.7637, 0, 0.5], ["Pt", "1a", 0, 0, 0], ["Pt", "2d", "1/3", "2/3", 0.5]], "relaxed_in": "r²SCAN", "starting_structure": "a measured one from the Crystallography Open Database", "slab": {"atoms": 54, "thickness_A": 12.3, "surface_cell": {"a": 7.59, "b": 13.15, "gamma": 90.0}}}, "values": {"mean_surface_energy_J_per_m2": 1.12, "work_function_eV": [2.89, 3.5], "mean_tensile_surface_stress_averaged_over_directions_N_per_m": 1.1, "outer_atoms_move_out_from_slab_middle_A": [{"Ce": -0.07, "Pt": -0.16}, {"Mg": 0.08, "Pt": -0.28}], "moment_within_spheres_of_topmost_atoms_μB": [{"Ce": 1.12}, {"Ce": 0.93}], "their_moment_within_spheres_in_the_crystal_μB": [{"Ce": 1.0}, {"Ce": 1.0}]}, "ground_state": {"method": "r²SCAN", "program": "dft", "energy_above_hull_meV_per_atom": 0, "magnetic_order": "ferromagnetic", "kind_of_order_is_decided_in_this_method": false}, "notes_on_the_results": {"notes": ["Those differ slightly, which adds to the error of any difference between the runs, and can by itself fail a check.", "The remaining notes are on the crystal's structure and ground state.", "The magnetic order is undecided, since the lowest states are too close to rank with confidence."]}, "run_times": {"this_property": ["The learned potential PET-OMat, first guess at the structure, which DFT may not use (18 atoms): 11 s on 4 vCPUs (AMD EPYC).", "The learned potential PET-OMat, screening and relaxations of candidate slabs, 3 runs (at most 96 atoms): from 26 s (1 face) to 4.9 min (9 faces) on 16 vCPUs, summing to 7.4 min.", "r²SCAN relaxation in a fixed cell, 2 runs (54 atoms, 15 k-points, spin-polarised, cell with vacuum): 29 min (12 steps) and 36 min (13 steps) on 16 vCPUs (AMD EPYC).", "r²SCAN single point, 3 runs (spin-polarised): from 14 min (18 atoms, 532 k-points) to 77 min (54 atoms, 40 k-points, cell with vacuum) on 16 vCPUs (AMD EPYC), summing to 1.9 h.", "r²SCAN single point (54 atoms, 28 k-points, spin-polarised, cell with vacuum): 12 min on 32 vCPUs (AMD EPYC).", "r²SCAN relaxation in a fixed cell, with its SCF unconverged, 2 runs (spin-polarised, cell with vacuum): 8.5 min (18 atoms, 45 k-points) and 78 min (54 atoms, 15 k-points) on 16 vCPUs (AMD EPYC).", "r²SCAN relaxation in a fixed cell, 2 runs (spin-polarised, cell with vacuum): 39 min (18 atoms, 45 k-points, 7 steps) and 8.0 h (54 atoms, 15 k-points, 6 steps) on 32 vCPUs (AMD EPYC).", "r²SCAN single point, with its SCF unconverged, 3 runs (18 atoms, spin-polarised): from 22 min (112 k-points, cell with vacuum) to 52 min (640 k-points) on 16 vCPUs, summing to 1.9 h.", "r²SCAN single point, 3 runs (18 atoms, spin-polarised): from 47 min (560 k-points) to 93 min (640 k-points) on 32 vCPUs, summing to 3.2 h.", "Together these used 490 vCPU-hours.", "These runs were for 4 cuts of its faces together."]}}